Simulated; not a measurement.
{"formula": "Hg(IO3)2", "space_group": "P2_1", "property": "spin–orbit splittings at the band edges", "method": {"name": "r²SCAN with spin–orbit coupling", "program": "dft", "known_error": "In our tests on 11 semiconductors with no atom heavier than tellurium, r²SCAN's split-off energies were typically 5% under the measured ones (in Carrier and Wei, arXiv:cond-mat/0403409), while its gaps are usually too narrow, and its spin splittings have had only one test against measurement (Sakano et al., arXiv:1205.3005)."}, "notes": ["The bands, and so the gap, were made self-consistent with spin–orbit coupling, with no atom moved.", "Coordinates of k are in the reciprocal axes of the conventional cell.", "The remaining notes are on the crystal's structure and ground state.", "The gap in r²SCAN+rVV10 is typically 20 to 30% too narrow, by our tests."], "values": {"r²SCAN_gap_without_the_coupling_eV": 3.26, "r²SCAN_gap_with_the_coupling_eV": 3.17, "valence_top_at": "near k = (0.48, 0, −0.54)", "conduction_bottom_at": "near k = (0.42, 0, −0.54)", "valence_spin_splitting_meV": 7, "valence_spin_splitting_coefficient_α_eV_Å": 0.09, "conduction_spin_splitting_meV": 60, "conduction_spin_splitting_coefficient_α_eV_Å": 0.41}, "structure": {"cell": {"a": 5.707, "b": 5.616, "c": 8.915, "beta": 102.88}, "sites": [["Hg", "2a", 0.0792, 0, 0.1724], ["I", "2a", 0.2741, 0.4816, 0.5724], ["I", "2a", 0.4355, 0.5209, 0.1526], ["O", "2a", 0.0355, 0.6902, 0.5812], ["O", "2a", 0.1688, 0.3369, 0.0686], ["O", "2a", 0.2294, 0.3216, 0.7449], ["O", "2a", 0.3109, 0.6704, 0.3022], ["O", "2a", 0.3375, 0.7552, 0.0113], ["O", "2a", 0.4714, 0.1718, 0.3402]], "relaxed_in": "r²SCAN+rVV10", "starting_structure": "a measured one from the Crystallography Open Database"}, "ground_state": {"method": "r²SCAN+rVV10", "program": "dft", "energy_above_hull_meV_per_atom": 0, "magnetic_order": "none"}, "notes_on_the_results": {"notes": ["Without the coupling, neither edge is a threefold level that lies clear of the other bands, so no split-off energy is given.", "Spins at the valence edge: the band's two branches lie 7.4 meV apart. The edge lies 0.042 Å⁻¹ from the zone-boundary point k = (0.5, 0, −0.5), where time reversal makes them meet, and 1.5 meV higher than the band there. Near that point they part by 2αk, with a linear coefficient α of 0.09 eV Å roughly along [3 0 2], under 0.05 along [2 0 −1], and next to nothing at right angles to both. The spins turn the opposite way to k as k goes round the point, in Dresselhaus's pattern. Their component along any one axis makes up at most 87% of their squared length, with each direction of k weighted by its splitting squared. Rashba's pattern makes up 15% of the spins' squared length, with the same weights.", "Spins at the conduction edge: the band's two branches lie 60 meV apart. The edge lies 0.105 Å⁻¹ from the zone-boundary point k = (0.5, 0, −0.5), where time reversal makes them meet, and 21 meV lower than the band there. Near that point they part by 2αk, with a linear coefficient α of 0.41 eV Å roughly along [1 0 1] and 0.11 across it. The spins keep mostly to one axis, roughly along [0 0 1]. Their component along it makes up 92% of their squared length, with each direction of k weighted by its splitting squared. Rashba's pattern makes up 9% of the spins' squared length, with the same weights."]}, "run_times": {"this_property": ["r²SCAN single point (18 atoms, 36 k-points): 23 s on 4 vCPUs (AMD EPYC).", "r²SCAN single point (18 atoms, 160 k-points): 16 s on 16 vCPUs (AMD EPYC).", "r²SCAN single point with band energies (18 atoms, 36 k-points, bands at 96 k-points): 20 s on 16 vCPUs (AMD EPYC).", "r²SCAN single point with band energies (18 atoms, 36 k-points, bands at 17 k-points): 42 s on 4 vCPUs (AMD EPYC).", "r²SCAN+SOC single point with band energies (18 atoms, 36 k-points, with a search for the band edges over many further k-points): 1.7 min on 16 vCPUs (AMD EPYC).", "Together these used 41 vCPU-minutes."]}}